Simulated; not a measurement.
{"formula": "SrLaPt2As2", "space_group": "P-3m1", "property": "optical response and colour of a metal", "method": {"name": "r²SCAN", "program": "dft", "known_error": "In our tests on 21 metals, its reflectance near 633 nm missed the measured one by 4 percentage points in the median, but by 19 to 28 in copper, TiN and AuAl₂, and in an earlier test by 38 in VN."}, "notes": ["The spectrum is that of independent particles, without local fields or spin–orbit coupling. The free electrons' damping isn't calculated, but taken as 0.1 eV. The transitions between bands are smeared by 0.1 eV, and their lifetimes, which would smooth peaks and dips, are left out.", "A reflectance is a flat surface's at normal incidence, and the colour is that of its mirror reflection in daylight. They and ε are means over polarisations. The film is free-standing and has that mean ε, and the sunlight is AM1.5G. The sphere is far smaller than the wavelength, and a value for a range is a mean over photon energy. The dip is the lowest clear local minimum from 390 to 750 nm, and its place is only rough.", "r²SCAN misplaces the f levels of La, so the transitions from or to them are unreliable.", "The lowest plasmon is taken as the first energy at which ε₁ rises through zero with an ε₂ under 2, or under 5 if that zero is sharp. The strongest peak of energy loss can lie far higher. Over 8 eV ε₁ often grazes zero, so the plasmon can be many eV wide, and another zero could have counted. Its energy hasn't been tested against measurement."], "values": {"unscreened_plasma_energy_of_free_electrons_eV": 3.63, "least_unscreened_plasma_energy_over_polarisations_eV": 0.57, "polarisation_of_plasmon_and_onset": "across c", "lowest_plasmon_eV": 13.56, "interband_onset_eV": null, "reflectance_percent": {"450 nm": 31, "550 nm": 36, "633 nm": 43, "650 nm": 44}, "permittivity_at_633_nm": {"ε1": 0.74, "ε2": 8.5}, "dip_in_reflectance": {"wavelength_nm": 480, "reflectance_percent": 29}, "interband_ε2": {"0.5 eV": 8.7, "0.75 eV": 9.0, "1 eV": 28, "1.25 eV": 29, "1.5 eV": 14, "2 eV": 8.2, "3 eV": 9.0, "5 eV": 6.4}, "colour_CIELAB": {"L*": 67, "a*": 6, "b*": 7, "C*": 9}, "sunlight_absorbed_by_an_opaque_piece_percent": 53, "daylight_through_a_10_nm_film_percent": 48, "width_of_hyperbolic_range_eV": 0.33, "absorption_of_a_small_sphere_in_water_um2_per_um3": {"400 to 700 nm": 18, "700 to 1350 nm": 6.2}, "mean_interband_ε2_from_800_to_2500_nm": 19}, "structure": {"cell": {"a": 4.32, "c": 8.593}, "sites": [["Sr", "1a", 0, 0, 0], ["La", "1b", 0, 0, 0.5], ["Pt", "2d", "1/3", "2/3", 0.2592], ["As", "2d", "1/3", "2/3", 0.7429]], "relaxed_in": "r²SCAN", "starting_structure": "a calculated one from the Alexandria database"}, "ground_state": {"method": "r²SCAN", "program": "dft", "energy_above_hull_meV_per_atom": 0, "magnetic_order": "none"}, "notes_on_the_results": {"notes": ["The free electrons' plasma energy is 3.63 eV (4.4 across c and 0.6 along c). The plasmon is given for light polarised across c, where the crystal conducts best. That polarisation's ε₁ first rises through zero at 0.77 eV, but with an ε₂ of 18 that is too damped to count as a plasmon. The lowest zero that is sharp, or has little loss, is the plasmon at 13.56 eV.", "Up to 8 eV, the mean ε₂ of the transitions between bands has local peaks of 30 at 1.1 eV, 10 at 3.5 eV and 6.6 at 7.3 eV. For light polarised across c, the ε₂ of the transitions between bands is already over 1 at 0.3 eV, the lowest energy that is looked at, so no onset is given. A clear window, in which it stays under 1 just above the plasmon, is looked for only where the plasmon lies under 5 eV.", "At 633 nm, by axis, ε is −3.0 + 9.1i across c and 8.2 + 7.4i along c. Depending on the polarisation, it reflects 49% across c and 32% along c, a contrast of 17 points.", "Between 0.5 and 5 eV, a small sphere of it in water absorbs with its most prominent peak at 2.36 eV, where its cross-section for each volume is 22 μm² per μm³ and ε is 0.75 + 7.1i for the polarisation that absorbs most. By 5 eV that cross-section has risen further, to 57. The sphere's plasmon needs ε₁ near −3.5 and a small ε₂.", "From 0.3 eV, the lowest energy that is looked at, to 0.63 eV the crystal is hyperbolic: ε₁ is negative for one polarisation and positive for another, and in both larger in size than ε₂. The loss matters least at 0.36 eV, where ε is −114 + 50i across c and 9.8 + 4.0i along c. Its upper end is set by the negative ε₁, and just beyond it ε is −19 + 19i across c."]}, "run_times": {"this_property": ["r²SCAN single point with independent-particle optics (6 atoms, 500 k-points, 111 bands, k·p interpolation between the k-points): 74 s on 4 vCPUs (AMD EPYC)."]}}